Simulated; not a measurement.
{"formula": "Sr5ZnGa2", "space_group": "I4/mcm", "property": "relaxed structure and formation energy", "method": {"name": "r²SCAN", "program": "dft", "known_error": "On alloys and other crystals with few anions or none in our tests, it missed measured formation enthalpies by 0.05 eV per atom and volumes by 1.5% on average. Its competing phases and elements may have used any of our builds. Put on one zero, their energies agreed within 0.13 meV per atom in nine of ten, but about one magnetic run in fifty ended in another state."}, "notes": ["A learned potential took the relaxation's first steps, and DFT finished it. No distortion of lower symmetry was looked for, except any that an order of spins or orbitals brings, so the crystal may be unstable against one.", "The hull is built from a list of measured and predicted phases of these elements, in the same method. Most of those were relaxed by a learned potential and then loosely by DFT, which in a few left the potential's cell as it was.", "The states at the Fermi level are averaged over about 0.1 eV.", "A label such as Sr1 counts that element's sites, in the structure's order.", "The formation energy is relative to fcc Sr (ferromagnetic in r²SCAN, unlike the real metal; the moments lower that metal by about 8 meV per Sr atom), hcp Zn and α-Ga.", "Our list of phases has no other structure of this formula, so none was compared.", "r²SCAN can give a metal moments that are too large, or that the real one lacks, and can choose the wrong order."], "structure": {"cell": {"a": 8.345, "c": 16.468}, "sites": [["Sr", "4c", 0, 0, 0], ["Sr", "16l", 0.1763, 0.6763, 0.1432], ["Zn", "4a", 0, 0, 0.25], ["Ga", "8h", 0.3952, 0.8952, 0]], "relaxed_in": "r²SCAN", "before_relaxation": {"source": "a calculated one from the Alexandria database", "space_group": "I4/mcm", "cell": {"a": 8.331, "c": 16.715}, "sites": [["Sr", "4c", 0, 0, 0], ["Sr", "16l", 0.1737, 0.6737, 0.1432], ["Zn", "4a", 0, 0, 0.25], ["Ga", "8h", 0.3919, 0.8919, 0]]}}, "values": {"formation_energy_eV_per_atom": -0.291, "energy_above_hull_meV_per_atom": 17, "cohesive_energy_eV_per_atom": 2.31, "band_gap_eV": 0.0, "states_at_fermi_level_per_eV_per_atom": 0.52, "unenhanced_sommerfeld_coefficient_mJ_per_K2_per_mol_of_atoms": 1.23, "density_g_per_cm3": 3.72, "volume_Å3_per_atom": 35.84, "magnetic_order": "ferromagnetic", "kind_of_order_is_decided_in_this_method": true, "net_moment_μB_per_formula_unit": 0.44, "dimensions_of_bonding": 3, "is_polar": false, "nearest_neighbours_Å": {"Ga–Ga": 2.47, "Sr–Ga": 3.38, "Sr–Zn": 3.54}, "neighbours": {"Sr1": "4 Ga at 3.41 Å and 8 Sr at 3.88 Å", "Sr2": "3 Ga (2 at 3.38 and 1 at 3.50 Å), 2 Zn at 3.54 Å and 4 Sr (2 at 3.88, 1 at 3.93 and 1 at 4.16 Å)", "Zn": "8 Sr at 3.54 Å", "Ga": "1 Ga at 2.47 Å and 8 Sr (4 at 3.38, 2 at 3.41 and 2 at 3.50 Å)"}, "lowest_mixture_of_other_formulas": [{"formula": "Sr8Ga7", "space_group": "P2_13", "share_of_atoms": 0.536, "formation_energy_eV_per_atom": -0.481, "structure_is_from": "the Materials Project"}, {"formula": "SrZn", "space_group": "Pnma", "share_of_atoms": 0.25, "formation_energy_eV_per_atom": -0.201, "structure_is_from": "the Materials Project"}, {"formula": "Sr", "share_of_atoms": 0.214}], "energy_above_that_mixture_meV_per_atom": 17}, "notes_on_the_results": {"notes": ["The relaxed crystal is itself among the listed phases, one from Alexandria."]}, "run_times": {"relaxation_and_ground_state": ["The learned potential PET-MAD, first guess at the structure, which DFT may not use (16 atoms): 12 s on 4 vCPUs (AMD EPYC).", "r²SCAN single point, 2 runs (16 atoms): 16 s (75 k-points, light settings) and 36 s (16 k-points, spin-polarised) on 4 vCPUs (AMD EPYC).", "r²SCAN single point, 11 runs (spin-polarised, light settings): from 9 s (16 atoms, 75 k-points) to 2.6 min (32 atoms, 64 k-points) on 16 vCPUs (AMD EPYC), summing to 8.1 min.", "r²SCAN relaxation, 4 runs (spin-polarised): from 29 s (16 atoms, 147 k-points, 2 steps) to 75 s (32 atoms, 75 k-points, 4 steps) on 16 vCPUs (AMD EPYC), summing to 3.6 min.", "r²SCAN single point with band energies (16 atoms, 147 k-points, bands at 61 k-points, spin-polarised): 58 s on 16 vCPUs (AMD EPYC).", "Together these used 3.5 vCPU-hours."]}}